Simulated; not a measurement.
{"formula": "K2CeSe3", "space_group": "C2/m", "property": "effective masses", "method": {"name": "r²SCAN+rVV10 without spin–orbit coupling or phonons, as the bare bands' conductivity masses, averaged over each edge's carriers at 300 K", "program": "The DFT code and BoltzTraP2 26.3.1"}, "notes": ["A carrier's mass is the harmonic mean over directions.", "The distance to the next band is the least at one k-point, among the states within 0.1 eV of the edge.", "A density-of-states mass gives the effective density of states at 300 K, and can lie under the conductivity mass where a band isn't parabolic.", "Values are capped at 50 mₑ. A heavier mass is only rough, and the interpolation's noise can make it far too light.", "Coordinates of k are in the reciprocal axes of the conventional cell.", "The remaining notes are on the crystal's structure and ground state.", "r²SCAN leaves the 4f electron of trivalent Ce at the Fermi level, which can make an insulator a metal. A partly filled 4f shell has several states in r²SCAN, and a calculation can end in one that is up to 0.1 eV per atom above the lowest.", "The gap in r²SCAN+rVV10 is typically 20 to 30% too narrow, by our tests."], "caution": "Some of these results are doubtful; see the notes after them.", "values": {"electron_mass_mₑ": "over 50", "electron_masses_by_direction_mₑ": {"along a": "over 50", "along b": "over 50", "normal to the ab plane": "over 50"}, "electron_density_of_states_mass_mₑ": 29, "effective_density_of_conduction_states_at_300_K_per_cm3": 3.9e+21, "conduction_bottom_at": "zone-boundary point k = (0, 0, 0.5)", "distance_to_the_next_conduction_band_eV": 0.0, "hole_mass_mₑ": 4.5, "hole_masses_by_direction_mₑ": {"along a": 3.2, "along b": 3.8, "normal to the ab plane": 11}, "hole_density_of_states_mass_mₑ": 12, "effective_density_of_valence_states_at_300_K_per_cm3": 9.8e+20, "valence_top_at": "zone-boundary point k = (0, 1, 0.5)", "distance_to_the_next_valence_band_eV": 0.0}, "structure": {"cell": {"a": 7.567, "b": 13.09, "c": 7.915, "beta": 108.74}, "sites": [["K", "2a", 0, 0, 0], ["K", "2d", 0, 0.5, 0.5], ["K", "4g", 0, 0.345, 0], ["Ce", "4h", 0, 0.1678, 0.5], ["Se", "4i", 0.2027, 0, 0.7095], ["Se", "8j", 0.2429, 0.1848, 0.2868]], "relaxed_in": "r²SCAN+rVV10", "starting_structure": "a calculated one, made by putting other elements into a structure from the Materials Project or the Crystallography Open Database and relaxing it with the learned potential PET-OMat"}, "ground_state": {"method": "r²SCAN+rVV10", "program": "dft", "energy_above_hull_meV_per_atom": 0, "magnetic_order": "none"}, "notes_on_the_results": {"notes": ["Electrons, whose edge lies at the zone-boundary point k = (0, 0, 0.5): 130 mₑ along a, 140 along b and 6500 normal to the ab plane, with a harmonic mean of 200. Their density-of-states mass, with all bands and valleys, is 28.9 mₑ. At the edge's own wavevector, the next band lies 0.05 eV higher. Among the states within 0.1 eV of the edge, that vertical distance falls to zero.", "HSE06 puts the valence top at zone-boundary point k = (0, 1, 0), so the holes' masses may differ from these.", "With spin–orbit coupling the valence top is at Γ, so the holes' masses may differ from these.", "The conduction band may be cerium's 4f, which r²SCAN misplaces.", "The remaining notes are on the crystal's structure and ground state.", "Its Ce comes out tetravalent, with no moment, which is doubtful in a compound without N, O, F or Cl: in our tests Ce was trivalent in all 30 such compounds that had a gap and a measured structure, though most of their formulas ask for that. So the real crystal, if it exists, may have moments on Ce, and then a narrower gap or none, whatever the method's usual error."], "on_the_method": {"known_error": "We have no test on bands as narrow as its electrons' and holes', whose masses depend strongly on the functional, and whose real carriers often hop as small polarons."}}, "run_times": {"this_property": ["r²SCAN+rVV10 single point with band energies, 5 runs (12 atoms, 3×3×3 k-mesh): from 7 s (bands at 52 k-points) to 26 s (bands at 320 k-points) on 16 vCPUs (AMD EPYC), summing to 87 s.", "BoltzTraP2, band interpolation and Boltzmann transport (12 atoms, 21 bands, 575 irreducible k-points): 9 s on 4 vCPUs (AMD EPYC).", "Together these used 24 vCPU-minutes."]}}